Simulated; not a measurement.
{"series": "A radical breaks one of a surface atom's bonds (the etchant: X; the surface: Si(111), with one H on each top Si atom; the site: 1; the bond: to *Si (a back bond); the atom's end groups: X₃; the atom's bonds to the solid: 1; the atom that the radical attacks: the reacting one; the earlier steps: 2 × HX)", "what_changes": "the halogen X", "about": "These values are gathered from the members' own records, and the series may have further members that aren't given here. A pair of members is compared in the methods that have both. The methods disagree on it if two put it in opposite orders, each by more than any stated margin, and it's otherwise too close to tell if one is within that margin. Signs are counted likewise. A percentage is null where the mean size is within the margin. Agreement between methods doesn't show that they're right.", "quantities": [{"quantity": "the barrier from the lowest earlier minimum on the surface to the saddle, in eV", "methods_and_checks": [{"for": ["F"], "about": "Plane-wave PAW DFT on slabs in the DFT code, with no zero-point terms. A learned potential proposed the structures, r²SCAN+rVV10 converged them, and any other method is a single point on those. For five abstractions of H from silanes and germane by H or Br atoms in the gas, whose measured activation energies are 0.03 to 0.22 eV, r²SCAN+rVV10 and HSE06-D3(BJ) gave no barrier, and CCSD(T) on r²SCAN+rVV10's paths was 67% too low, so all missed our mark. The highest step of one atom's removal didn't predict the measured activation energies of eight whole etches of Si and SiO₂, and missed our mark. Three of those, all by halogens or their atoms, had a stage for which no path to a stable product was found, and the other five were off by 0.8 eV on average (about 80%). RPBE has no dispersion term, so can put a state that dispersion binds, as it does a large adsorbed molecule, far too high. The methods' agreement is therefore also counted without it."}, {"for": ["Cl", "Br", "I"], "about": "Plane-wave PAW DFT on slabs in the DFT code, with no zero-point terms. A learned potential proposed the structures, r²SCAN+rVV10 converged them, and any other method is a single point on those. For five abstractions of H from silanes and germane by H or Br atoms in the gas, whose measured activation energies are 0.03 to 0.22 eV, r²SCAN+rVV10 and HSE06-D3(BJ) gave no barrier, and CCSD(T) on r²SCAN+rVV10's paths was 67% too low, so all missed our mark. The highest step of one atom's removal didn't predict the measured activation energies of eight whole etches of Si and SiO₂, and missed our mark. Three of those, all by halogens or their atoms, had a stage for which no path to a stable product was found, and the other five were off by 0.8 eV on average (about 80%). RPBE has no dispersion term, so can put a state that dispersion binds, as it does a large adsorbed molecule, far too high. The methods' agreement is therefore also counted without it. A value “on a cluster” is a hybrid's on the slab, corrected to the named method on a cluster that is cut from it, and so isn't independent of that hybrid's."}], "members": [{"member": "F", "note": "A path with no barrier was found. Earlier steps left its group in a pit, and the value includes the relief of any strain there."}, {"member": "Cl", "note": "Its own record lists a doubt. One of its states has partly filled levels, and so no true spin state. Earlier steps left its group in a pit, and the value includes the relief of any strain there.", "r²SCAN+rVV10": 0.3, "HSE06-D3(BJ)": 0.5, "rev-vdW-DF2": 0.2, "RPBE": 0.34}, {"member": "Br", "note": "Its own record lists a doubt. Earlier steps left its group in a pit, and the value includes the relief of any strain there.", "r²SCAN+rVV10": 0.59, "HSE06-D3(BJ)": 0.83, "rev-vdW-DF2": 0.47, "RPBE": 0.65}, {"member": "I", "note": "Its own record lists a doubt. It counts from an adsorbed form off the path, in which the gas lies 6.4 Å from the nearest of the surface's reacting atoms, and 0.18 eV of it in r²SCAN+rVV10 is only the rise from there to the path's start. In its adsorbed state the radical is partly bonded to one of the atoms that end the surface. A search for the etchant's first reaction there has a record of its own. One of its states has partly filled levels, and so no true spin state. Earlier steps left its group in a pit, and the value includes the relief of any strain there. Its path was found by leading the etchant in along one line, and a free one may react elsewhere first.", "r²SCAN+rVV10": 1.17, "HSE06-D3(BJ)": 1.31, "rev-vdW-DF2": 1.01, "RPBE": 0.98, "ωB97M-V on a cluster": 1.45}], "agreement": {"margin": 0.03, "all methods but RPBE and ωB97M-V on a cluster": {"on_each_member's_sign": {"agree": 3, "disagree": 0}, "on_each_pair's_order": {"agree": 3, "disagree": 0}}, "all methods": {"on_each_member's_sign": {"agree": 3, "disagree": 0}, "on_each_pair's_order": {"agree": 3, "disagree": 0}}, "HSE06-D3(BJ) against r²SCAN+rVV10": {"on_each_member's_sign": {"agree": 3, "disagree": 0}, "on_each_pair's_order": {"agree": 3, "disagree": 0}, "mean_difference": 0.193, "mean_absolute_difference_as_percent_of_the_mean_size": 28.2, "mean_absolute_difference_in_changes_between_members_as_percent_of_their_mean_size": 11.5}, "rev-vdW-DF2 against r²SCAN+rVV10": {"on_each_member's_sign": {"agree": 3, "disagree": 0}, "on_each_pair's_order": {"agree": 3, "disagree": 0}, "mean_difference": -0.127, "mean_absolute_difference_as_percent_of_the_mean_size": 18.4, "mean_absolute_difference_in_changes_between_members_as_percent_of_their_mean_size": 6.9}, "RPBE against r²SCAN+rVV10": {"on_each_member's_sign": {"agree": 3, "disagree": 0}, "on_each_pair's_order": {"agree": 3, "disagree": 0}, "mean_difference": -0.03, "mean_absolute_difference_as_percent_of_the_mean_size": 14.1, "mean_absolute_difference_in_changes_between_members_as_percent_of_their_mean_size": 28.7}}}, {"quantity": "the largest rise on the whole way from the reactants to the products, any desorption included, in eV", "methods_and_checks": [{"for": ["F"], "about": "Plane-wave PAW DFT on slabs in the DFT code, with no zero-point terms. A learned potential proposed the structures, r²SCAN+rVV10 converged them, and any other method is a single point on those. For five abstractions of H from silanes and germane by H or Br atoms in the gas, whose measured activation energies are 0.03 to 0.22 eV, r²SCAN+rVV10 and HSE06-D3(BJ) gave no barrier, and CCSD(T) on r²SCAN+rVV10's paths was 67% too low, so all missed our mark. The highest step of one atom's removal didn't predict the measured activation energies of eight whole etches of Si and SiO₂, and missed our mark. Three of those, all by halogens or their atoms, had a stage for which no path to a stable product was found, and the other five were off by 0.8 eV on average (about 80%). RPBE has no dispersion term, so can put a state that dispersion binds, as it does a large adsorbed molecule, far too high. The methods' agreement is therefore also counted without it."}, {"for": ["Cl", "Br", "I"], "about": "Plane-wave PAW DFT on slabs in the DFT code, with no zero-point terms. A learned potential proposed the structures, r²SCAN+rVV10 converged them, and any other method is a single point on those. For five abstractions of H from silanes and germane by H or Br atoms in the gas, whose measured activation energies are 0.03 to 0.22 eV, r²SCAN+rVV10 and HSE06-D3(BJ) gave no barrier, and CCSD(T) on r²SCAN+rVV10's paths was 67% too low, so all missed our mark. The highest step of one atom's removal didn't predict the measured activation energies of eight whole etches of Si and SiO₂, and missed our mark. Three of those, all by halogens or their atoms, had a stage for which no path to a stable product was found, and the other five were off by 0.8 eV on average (about 80%). RPBE has no dispersion term, so can put a state that dispersion binds, as it does a large adsorbed molecule, far too high. The methods' agreement is therefore also counted without it. A value “on a cluster” is a hybrid's on the slab, corrected to the named method on a cluster that is cut from it, and so isn't independent of that hybrid's."}], "members": [{"member": "F", "note": "No saddle was found. Its own record lists a doubt. Earlier steps left its group in a pit, and the value includes the relief of any strain there.", "r²SCAN+rVV10": 0.2, "HSE06-D3(BJ)": 0.23, "RPBE": 0.0}, {"member": "Cl", "note": "Its own record lists a doubt. One of its states has partly filled levels, and so no true spin state. Earlier steps left its group in a pit, and the value includes the relief of any strain there.", "r²SCAN+rVV10": 0.32, "HSE06-D3(BJ)": 0.5, "rev-vdW-DF2": 0.33, "RPBE": 0.34}, {"member": "Br", "note": "Its own record lists a doubt. Earlier steps left its group in a pit, and the value includes the relief of any strain there.", "r²SCAN+rVV10": 0.59, "HSE06-D3(BJ)": 0.83, "rev-vdW-DF2": 0.47, "RPBE": 0.65}, {"member": "I", "note": "Its own record lists a doubt. It counts from an adsorbed form off the path, in which the gas lies 6.4 Å from the nearest of the surface's reacting atoms, and 0.18 eV of it in r²SCAN+rVV10 is only the rise from there to the path's start. In its adsorbed state the radical is partly bonded to one of the atoms that end the surface. A search for the etchant's first reaction there has a record of its own. One of its states has partly filled levels, and so no true spin state. Earlier steps left its group in a pit, and the value includes the relief of any strain there. Its path was found by leading the etchant in along one line, and a free one may react elsewhere first.", "r²SCAN+rVV10": 1.17, "HSE06-D3(BJ)": 1.31, "rev-vdW-DF2": 1.01, "RPBE": 0.98, "ωB97M-V on a cluster": 1.45}]}, {"quantity": "the saddle's energy from the gas, in eV", "methods_and_checks": [{"for": ["F"], "about": "Plane-wave PAW DFT on slabs in the DFT code, with no zero-point terms. A learned potential proposed the structures, r²SCAN+rVV10 converged them, and any other method is a single point on those. For five abstractions of H from silanes and germane by H or Br atoms in the gas, whose measured activation energies are 0.03 to 0.22 eV, r²SCAN+rVV10 and HSE06-D3(BJ) gave no barrier, and CCSD(T) on r²SCAN+rVV10's paths was 67% too low, so all missed our mark. The highest step of one atom's removal didn't predict the measured activation energies of eight whole etches of Si and SiO₂, and missed our mark. Three of those, all by halogens or their atoms, had a stage for which no path to a stable product was found, and the other five were off by 0.8 eV on average (about 80%). RPBE has no dispersion term, so can put a state that dispersion binds, as it does a large adsorbed molecule, far too high. The methods' agreement is therefore also counted without it."}, {"for": ["Cl", "Br", "I"], "about": "Plane-wave PAW DFT on slabs in the DFT code, with no zero-point terms. A learned potential proposed the structures, r²SCAN+rVV10 converged them, and any other method is a single point on those. For five abstractions of H from silanes and germane by H or Br atoms in the gas, whose measured activation energies are 0.03 to 0.22 eV, r²SCAN+rVV10 and HSE06-D3(BJ) gave no barrier, and CCSD(T) on r²SCAN+rVV10's paths was 67% too low, so all missed our mark. The highest step of one atom's removal didn't predict the measured activation energies of eight whole etches of Si and SiO₂, and missed our mark. Three of those, all by halogens or their atoms, had a stage for which no path to a stable product was found, and the other five were off by 0.8 eV on average (about 80%). RPBE has no dispersion term, so can put a state that dispersion binds, as it does a large adsorbed molecule, far too high. The methods' agreement is therefore also counted without it. A value “on a cluster” is a hybrid's on the slab, corrected to the named method on a cluster that is cut from it, and so isn't independent of that hybrid's."}], "members": [{"member": "F", "note": "A path with no barrier was found. Earlier steps left its group in a pit, and the value includes the relief of any strain there."}, {"member": "Cl", "note": "Its own record lists a doubt. One of its states has partly filled levels, and so no true spin state. Earlier steps left its group in a pit, and the value includes the relief of any strain there.", "r²SCAN+rVV10": -0.03, "HSE06-D3(BJ)": 0.3, "rev-vdW-DF2": -0.24, "RPBE": 0.12}, {"member": "Br", "note": "Its own record lists a doubt. Earlier steps left its group in a pit, and the value includes the relief of any strain there.", "r²SCAN+rVV10": 0.22, "HSE06-D3(BJ)": 0.5, "rev-vdW-DF2": 0.02, "RPBE": 0.44}, {"member": "I", "note": "Its own record lists a doubt. A search for the etchant's first reaction there has a record of its own. One of its states has partly filled levels, and so no true spin state. Earlier steps left its group in a pit, and the value includes the relief of any strain there. Its path was found by leading the etchant in along one line, and a free one may react elsewhere first.", "r²SCAN+rVV10": 0.56, "HSE06-D3(BJ)": 0.63, "rev-vdW-DF2": 0.32, "RPBE": 0.8, "ωB97M-V on a cluster": 1.03}], "agreement": {"margin": 0.03, "all methods but RPBE and ωB97M-V on a cluster": {"on_each_member's_sign": {"agree": 1, "disagree": 1, "too_close_to_tell": 1}, "on_each_pair's_order": {"agree": 3, "disagree": 0}}, "all methods": {"on_each_member's_sign": {"agree": 1, "disagree": 1, "too_close_to_tell": 1}, "on_each_pair's_order": {"agree": 3, "disagree": 0}}, "HSE06-D3(BJ) against r²SCAN+rVV10": {"on_each_member's_sign": {"agree": 2, "disagree": 0, "too_close_to_tell": 1}, "on_each_pair's_order": {"agree": 3, "disagree": 0}, "mean_difference": 0.227, "mean_absolute_difference_as_percent_of_the_mean_size": 84.0, "mean_absolute_difference_in_changes_between_members_as_percent_of_their_mean_size": 44.1}, "rev-vdW-DF2 against r²SCAN+rVV10": {"on_each_member's_sign": {"agree": 1, "disagree": 0, "too_close_to_tell": 2}, "on_each_pair's_order": {"agree": 3, "disagree": 0}, "mean_difference": -0.217, "mean_absolute_difference_as_percent_of_the_mean_size": 80.2, "mean_absolute_difference_in_changes_between_members_as_percent_of_their_mean_size": 6.8}, "RPBE against r²SCAN+rVV10": {"on_each_member's_sign": {"agree": 2, "disagree": 0, "too_close_to_tell": 1}, "on_each_pair's_order": {"agree": 3, "disagree": 0}, "mean_difference": 0.203, "mean_absolute_difference_as_percent_of_the_mean_size": 75.3, "mean_absolute_difference_in_changes_between_members_as_percent_of_their_mean_size": 15.3}}}, {"quantity": "the reaction energy, in eV", "methods_and_checks": [{"for": ["F"], "about": "Plane-wave PAW DFT on slabs in the DFT code, with no zero-point terms. A learned potential proposed the structures, r²SCAN+rVV10 converged them, and any other method is a single point on those. For five abstractions of H from silanes and germane by H or Br atoms in the gas, whose measured activation energies are 0.03 to 0.22 eV, r²SCAN+rVV10 and HSE06-D3(BJ) gave no barrier, and CCSD(T) on r²SCAN+rVV10's paths was 67% too low, so all missed our mark. The highest step of one atom's removal didn't predict the measured activation energies of eight whole etches of Si and SiO₂, and missed our mark. Three of those, all by halogens or their atoms, had a stage for which no path to a stable product was found, and the other five were off by 0.8 eV on average (about 80%). RPBE has no dispersion term, so can put a state that dispersion binds, as it does a large adsorbed molecule, far too high. The methods' agreement is therefore also counted without it."}, {"for": ["Cl", "Br", "I"], "about": "Plane-wave PAW DFT on slabs in the DFT code, with no zero-point terms. A learned potential proposed the structures, r²SCAN+rVV10 converged them, and any other method is a single point on those. For five abstractions of H from silanes and germane by H or Br atoms in the gas, whose measured activation energies are 0.03 to 0.22 eV, r²SCAN+rVV10 and HSE06-D3(BJ) gave no barrier, and CCSD(T) on r²SCAN+rVV10's paths was 67% too low, so all missed our mark. The highest step of one atom's removal didn't predict the measured activation energies of eight whole etches of Si and SiO₂, and missed our mark. Three of those, all by halogens or their atoms, had a stage for which no path to a stable product was found, and the other five were off by 0.8 eV on average (about 80%). RPBE has no dispersion term, so can put a state that dispersion binds, as it does a large adsorbed molecule, far too high. The methods' agreement is therefore also counted without it. A value “on a cluster” is a hybrid's on the slab, corrected to the named method on a cluster that is cut from it, and so isn't independent of that hybrid's."}], "members": [{"member": "F", "note": "Its own record lists a doubt. Earlier steps left its group in a pit, and the value includes the relief of any strain there.", "r²SCAN+rVV10": -4.59, "HSE06-D3(BJ)": -4.38, "rev-vdW-DF2": -4.69, "RPBE": -5.02}, {"member": "Cl", "note": "Its own record lists a doubt. One of its states has partly filled levels, and so no true spin state. Earlier steps left its group in a pit, and the value includes the relief of any strain there.", "r²SCAN+rVV10": -2.77, "HSE06-D3(BJ)": -2.47, "rev-vdW-DF2": -2.62, "RPBE": -3.48}, {"member": "Br", "note": "Its own record lists a doubt. Earlier steps left its group in a pit, and the value includes the relief of any strain there.", "r²SCAN+rVV10": -2.17, "HSE06-D3(BJ)": -1.79, "rev-vdW-DF2": -2.01, "RPBE": -2.96}, {"member": "I", "note": "Its own record lists a doubt. A search for the etchant's first reaction there has a record of its own. One of its states has partly filled levels, and so no true spin state. Earlier steps left its group in a pit, and the value includes the relief of any strain there.", "r²SCAN+rVV10": -1.58, "HSE06-D3(BJ)": -1.15, "rev-vdW-DF2": -1.44, "RPBE": -2.53, "ωB97M-V on a cluster": -1.08}], "agreement": {"margin": 0.03, "all methods but RPBE and ωB97M-V on a cluster": {"on_each_member's_sign": {"agree": 4, "disagree": 0}, "on_each_pair's_order": {"agree": 6, "disagree": 0}}, "all methods": {"on_each_member's_sign": {"agree": 4, "disagree": 0}, "on_each_pair's_order": {"agree": 6, "disagree": 0}}, "HSE06-D3(BJ) against r²SCAN+rVV10": {"on_each_member's_sign": {"agree": 4, "disagree": 0}, "on_each_pair's_order": {"agree": 6, "disagree": 0}, "mean_difference": 0.33, "mean_absolute_difference_as_percent_of_the_mean_size": 11.9, "mean_absolute_difference_in_changes_between_members_as_percent_of_their_mean_size": 7.7}, "rev-vdW-DF2 against r²SCAN+rVV10": {"on_each_member's_sign": {"agree": 4, "disagree": 0}, "on_each_pair's_order": {"agree": 6, "disagree": 0}, "mean_difference": 0.0875, "mean_absolute_difference_as_percent_of_the_mean_size": 5.0, "mean_absolute_difference_in_changes_between_members_as_percent_of_their_mean_size": 8.2}, "RPBE against r²SCAN+rVV10": {"on_each_member's_sign": {"agree": 4, "disagree": 0}, "on_each_pair's_order": {"agree": 6, "disagree": 0}, "mean_difference": -0.72, "mean_absolute_difference_as_percent_of_the_mean_size": 25.9, "mean_absolute_difference_in_changes_between_members_as_percent_of_their_mean_size": 17.0}}}, {"quantity": "the adsorption energy, in eV", "methods_and_checks": ["Plane-wave PAW DFT on slabs in the DFT code, with no zero-point terms. A learned potential proposed the structures, r²SCAN+rVV10 converged them, and any other method is a single point on those. For five abstractions of H from silanes and germane by H or Br atoms in the gas, whose measured activation energies are 0.03 to 0.22 eV, r²SCAN+rVV10 and HSE06-D3(BJ) gave no barrier, and CCSD(T) on r²SCAN+rVV10's paths was 67% too low, so all missed our mark. The highest step of one atom's removal didn't predict the measured activation energies of eight whole etches of Si and SiO₂, and missed our mark. Three of those, all by halogens or their atoms, had a stage for which no path to a stable product was found, and the other five were off by 0.8 eV on average (about 80%). RPBE has no dispersion term, so can put a state that dispersion binds, as it does a large adsorbed molecule, far too high. The methods' agreement is therefore also counted without it. A value “on a cluster” is a hybrid's on the slab, corrected to the named method on a cluster that is cut from it, and so isn't independent of that hybrid's."], "members": [{"member": "Cl", "note": "Its own record lists a doubt. One of its states has partly filled levels, and so no true spin state. Earlier steps left its group in a pit, and the value includes the relief of any strain there.", "r²SCAN+rVV10": -0.32, "CCSD(T) on a cluster": -0.11, "HSE06-D3(BJ)": -0.2, "rev-vdW-DF2": -0.44, "RPBE": -0.22, "ωB97M-V on a cluster": -0.16}, {"member": "Br", "note": "Its own record lists a doubt. Earlier steps left its group in a pit, and the value includes the relief of any strain there.", "r²SCAN+rVV10": -0.37, "CCSD(T) on a cluster": -0.17, "HSE06-D3(BJ)": -0.33, "rev-vdW-DF2": -0.45, "RPBE": -0.21, "ωB97M-V on a cluster": -0.2}, {"member": "I", "note": "Its own record lists a doubt. In its adsorbed state the radical is partly bonded to one of the atoms that end the surface. A search for the etchant's first reaction there has a record of its own. One of its states has partly filled levels, and so no true spin state. Earlier steps left its group in a pit, and the value includes the relief of any strain there.", "r²SCAN+rVV10": -0.61, "HSE06-D3(BJ)": -0.68, "rev-vdW-DF2": -0.69, "RPBE": -0.18, "ωB97M-V on a cluster": -0.43}], "agreement": {"margin": 0.03, "all methods but CCSD(T) on a cluster and RPBE and ωB97M-V on a cluster": {"on_each_member's_sign": {"agree": 3, "disagree": 0}, "on_each_pair's_order": {"agree": 2, "disagree": 0, "too_close_to_tell": 1}}, "all methods": {"on_each_member's_sign": {"agree": 3, "disagree": 0}, "on_each_pair's_order": {"agree": 0, "disagree": 1, "too_close_to_tell": 2}}, "HSE06-D3(BJ) against r²SCAN+rVV10": {"on_each_member's_sign": {"agree": 3, "disagree": 0}, "on_each_pair's_order": {"agree": 3, "disagree": 0}, "mean_difference": 0.03, "mean_absolute_difference_as_percent_of_the_mean_size": 17.7, "mean_absolute_difference_in_changes_between_members_as_percent_of_their_mean_size": 65.5}, "rev-vdW-DF2 against r²SCAN+rVV10": {"on_each_member's_sign": {"agree": 3, "disagree": 0}, "on_each_pair's_order": {"agree": 2, "disagree": 0, "too_close_to_tell": 1}, "mean_difference": -0.0933, "mean_absolute_difference_as_percent_of_the_mean_size": 21.5, "mean_absolute_difference_in_changes_between_members_as_percent_of_their_mean_size": 13.8}, "RPBE against r²SCAN+rVV10": {"on_each_member's_sign": {"agree": 3, "disagree": 0}, "on_each_pair's_order": {"agree": 0, "disagree": 1, "too_close_to_tell": 2}, "mean_difference": 0.23, "mean_absolute_difference_as_percent_of_the_mean_size": 53.1, "mean_absolute_difference_in_changes_between_members_as_percent_of_their_mean_size": 113.8}, "ωB97M-V on a cluster against r²SCAN+rVV10": {"on_each_member's_sign": {"agree": 3, "disagree": 0}, "on_each_pair's_order": {"agree": 3, "disagree": 0}, "mean_difference": 0.17, "mean_absolute_difference_as_percent_of_the_mean_size": 39.2, "mean_absolute_difference_in_changes_between_members_as_percent_of_their_mean_size": 6.9}, "CCSD(T) on a cluster against r²SCAN+rVV10": {"on_each_member's_sign": {"agree": 2, "disagree": 0}, "on_each_pair's_order": {"agree": 1, "disagree": 0}, "mean_difference": 0.205, "mean_absolute_difference_as_percent_of_the_mean_size": 59.4, "mean_absolute_difference_in_changes_between_members_as_percent_of_their_mean_size": 20.0}}}]}